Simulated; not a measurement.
{"formula": "KMnF3", "space_group": "I4/mcm", "property": "band gap", "method": {"name": "HSE06, without phonons or spin–orbit coupling", "program": "dft"}, "notes": ["Excitations within a partly filled d shell can absorb light far below this gap.", "Coordinates of k are in the reciprocal axes of the conventional cell.", "The remaining notes are on the crystal's structure and ground state.", "r²SCAN+U can choose the wrong magnetic order, or give one to a crystal that really has none."], "values": {"band_gap_eV": 5.2, "gap_type": "indirect", "valence_top_at": "zone-boundary point k = (0.5, 0, 0.5)", "conduction_bottom_at": "Γ", "least_direct_gap_eV": 5.3, "least_direct_gap_at": "Γ", "sizes_of_the_largest_moments_within_atomic_spheres_μB": {"Mn": 4.25}}, "measured": ["Measured on KMnF3 (Pnma): ordered moment 4.8 μB (for Mn, give or take 0.2, at 10 K, by neutron diffraction, on a powder)."], "structure": {"cell": {"a": 5.883, "c": 8.43}, "sites": [["K", "4b", 0, 0.5, 0.25], ["Mn", "4c", 0, 0, 0], ["F", "4a", 0, 0, 0.25], ["F", "8h", 0.2143, 0.7143, 0]], "relaxed_in": "r²SCAN+U (U = 1.7 eV on Mn)", "starting_structure": "a calculated one from the Materials Project"}, "ground_state": {"method": "r²SCAN+U", "program": "dft", "energy_above_hull_meV_per_atom": 0, "band_gap_eV": 4.16, "magnetic_order": "antiferromagnetic"}, "notes_on_the_results": {"notes": ["The remaining notes are on the crystal's structure and ground state.", "The crystal's relaxation began in space group P4/mbm with 20 atoms in the primitive cell, and ended within 0.03 Å of the higher symmetry of space group I4/mcm."], "on_the_method": {"known_error": "We have no test on such salts of divalent manganese, and in our tests on ten ionic halides without moments, to which it gave 4 to 6 eV, HSE06 was 1.1 to 2.6 eV narrower than the measured band gap."}}, "run_times": {"this_property": ["HSE06 single point with band energies (10 atoms, 75 k-points, bands at 4 k-points, spin-polarised): 24 s on 16 vCPUs (AMD EPYC)."]}}